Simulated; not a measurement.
{"formula": "LaIr2Zn5", "space_group": "Immm", "property": "relaxed structure and formation energy", "method": {"name": "r²SCAN", "program": "dft", "known_error": "On alloys and other crystals with few anions or none in our tests, it missed measured formation enthalpies by 0.05 eV per atom and volumes by 1.5% on average. Its competing phases and elements may have used any of our builds. Put on one zero, their energies agreed within 0.13 meV per atom in nine of ten, but about one magnetic run in fifty ended in another state."}, "notes": ["A learned potential took the relaxation's first steps, and DFT finished it. No distortion of lower symmetry was looked for, except any that an order of spins or orbitals brings, so the crystal may be unstable against one.", "The values with spin–orbit coupling rest on a further run, with no atom moved. All the others leave it out.", "The hull is built from a list of measured and predicted phases of these elements, in the same method. Most of those were relaxed by a learned potential and then loosely by DFT, which in a few left the potential's cell as it was.", "In our tests the cohesive energies of 22 transition metals missed by 0.4 eV per atom on average, and a compound carries its elements' errors in proportion.", "The states at the Fermi level are averaged over about 0.1 eV.", "A label such as Zn1 counts that element's sites, in the structure's order.", "The formation energy is relative to double hcp La, fcc Ir and hcp Zn.", "Our list of phases has no other structure of this formula, so none was compared."], "values": {"formation_energy_eV_per_atom": -0.392, "energy_above_hull_meV_per_atom": 72, "cohesive_energy_eV_per_atom": 3.58, "band_gap_eV": 0.0, "states_at_fermi_level_per_eV_per_atom": 0.33, "unenhanced_sommerfeld_coefficient_mJ_per_K2_per_mol_of_atoms": 0.79, "density_g_per_cm3": 9.85, "volume_Å3_per_atom": 17.92, "magnetic_order": "none", "formation_energy_with_spin_orbit_eV_per_atom": -0.382, "band_gap_with_spin_orbit_eV": 0.0, "states_at_fermi_level_with_spin_orbit_per_eV_per_atom": 0.35, "dimensions_of_bonding": 3, "is_polar": false, "nearest_neighbours_Å": {"Ir–Zn": 2.45, "La–Ir": 3.04}, "neighbours": {"La": "4 Ir at 3.04 Å and 14 Zn (4 at 3.47, 8 at 3.49 and 2 at 3.74 Å)", "Ir": "7 Zn (1 at 2.45, 2 at 2.51 and 4 at 2.61 Å) and 2 La at 3.04 Å", "Zn1": "2 Ir at 2.45 Å (180° apart), 8 Zn at 2.87 Å and 2 La at 3.74 Å", "Zn2": "3 Ir (1 at 2.51 and 2 at 2.61 Å), 6 Zn at 2.69 to 3.04 Å and 3 La (1 at 3.47 and 2 at 3.49 Å)"}, "lowest_mixture_of_other_formulas": [{"formula": "LaIr2Zn3", "space_group": "P6/mmm", "share_of_atoms": 0.5, "formation_energy_eV_per_atom": -0.569, "structure_is_from": "Alexandria"}, {"formula": "LaIr2Zn9", "space_group": "I4_1/amd", "share_of_atoms": 0.5, "formation_energy_eV_per_atom": -0.358, "structure_is_from": "Alexandria"}], "energy_above_that_mixture_meV_per_atom": 72}, "structure": {"cell": {"a": 4.059, "b": 7.485, "c": 9.44}, "sites": [["La", "2a", 0, 0, 0], ["Ir", "4j", 0.5, 0, 0.2402], ["Zn", "2d", 0.5, 0, 0.5], ["Zn", "8l", 0, 0.1796, 0.339]], "relaxed_in": "r²SCAN", "before_relaxation": {"source": "a calculated one from the Alexandria database", "space_group": "Immm", "cell": {"a": 4.08, "b": 7.619, "c": 9.478}, "sites": [["La", "2a", 0, 0, 0], ["Ir", "4j", 0.5, 0, 0.2378], ["Zn", "2d", 0.5, 0, 0.5], ["Zn", "8l", 0, 0.1807, 0.3401]]}}, "notes_on_the_results": {"notes": ["No lower state came from starting with parallel spins."]}, "run_times": {"relaxation_and_ground_state": ["The learned potential PET-MAD, first guess at the structure, which DFT may not use (8 atoms): 12 s on 4 vCPUs (Intel Xeon).", "r²SCAN single point, 5 runs (8 atoms): from 9 s (72 k-points, spin-polarised) to 22 s (288 k-points, spin-polarised, light settings) on 4 vCPUs (AMD EPYC), summing to 72 s.", "r²SCAN relaxation, 2 runs (8 atoms, 5 steps): 10 s (288 k-points) and 17 s (640 k-points) on 16 vCPUs (AMD EPYC).", "r²SCAN single point with band energies (8 atoms, 360 k-points, bands at 244 k-points): 12 s on 16 vCPUs (AMD EPYC).", "r²SCAN single point with density of states (8 atoms, 135 k-points, 1,080-point k-mesh for the density of states): 27 s on 4 vCPUs (AMD EPYC).", "r²SCAN+SOC single point with density of states (8 atoms, 135 k-points, 1,080-point k-mesh for the density of states): 25 s on 16 vCPUs (AMD EPYC).", "Together these used 24 vCPU-minutes."]}}